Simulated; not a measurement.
{"material": "CuAu(101) on BN(0001) (layered boron nitride structure)", "family": "metal films on covalent crystals", "design": {"metal": "CuAu(101)", "substrate": "hBN(0001)"}, "interface": "CuAu(101) on BN(0001) (layered boron nitride structure)", "metal_structure": "L1₀", "model": "A clean film on a clean face, at 0 K. It is strained to a common cell with at least six of its atoms to a layer, and never to a smaller one or a multiple of that, even where the two lattices match, so it usually meets the face at many different sites. The work of adhesion is the work to part them, or twice the metal's surface energy if that is less. The contact angle follows from it by the Young–Dupré equation.", "method": "r²SCAN+rVV10 with PAW at 450 eV, in the DFT code. The learned potential PET-MAD searched for the face's reconstruction and the film's placing, and DFT relaxed the lowest that it found, with the ceramic's lower half held and the film's outer layers rigid. There is no dipole correction. Each material's crystal and surface energy, and an insulator's band edges, were calculated once beforehand, and aren't among this design's timed runs.", "check_against_measurements": {"summary": "This method failed its check. The work of adhesion was compared with published wetting, mostly read at second hand. Nearly all is of liquid drops, whose works were divided by 0.78, the median ratio of the liquids' measured tensions to the calculated surface energies. On 27 pairs, changes were 0.65 J/m² off, where 0.45 was allowed and predicting none gives 0.61, and the values were 0.7 J/m² too high on average, perhaps because the measured faces were oxidised. Changes of metal on one crystal were 0.44 off, against 0.70, and changes of crystal 0.92, against 0.36. The angle was not scored, and the height and the barrier are unchecked. Only six of the listed crystals were compared, and no film of Sb, Bi or a compound.", "properties": {}}, "warnings": ["The film is perfectly ordered, and none of its elements is let gather at a face. Its contact angle is only formal."], "work_of_adhesion_J_per_m2": 0.49, "work_to_part_J_per_m2": 0.49, "work_to_part_before_sides_relax_J_per_m2": 0.5, "work_to_part_by_PET_MAD_J_per_m2": 0.14, "given_back_as_sides_relax_J_per_m2": {"film": 0.0, "ceramic": 0.01}, "contact_angle_degrees": 131, "metal_surface_energy_J_per_m2": 1.41, "ceramic_surface_energy_mean_of_both_faces_J_per_m2": 0.2, "first_layer_above_highest_ceramic_atom_angstrom": 3.24, "first_layer_to_nearest_ceramic_atom": {"Au–B": {"least_angstrom": 3.45, "mean_angstrom": 3.48, "film_atoms": 5, "film_atoms_near_the_least": 5, "near_means_within_angstrom": 0.35}, "Au–N": {"least_angstrom": 3.28, "mean_angstrom": 3.39, "film_atoms": 5, "film_atoms_near_the_least": 5, "near_means_within_angstrom": 0.35}, "Cu–B": {"least_angstrom": 3.47, "mean_angstrom": 3.49, "film_atoms": 5, "film_atoms_near_the_least": 5, "near_means_within_angstrom": 0.35}, "Cu–N": {"least_angstrom": 3.24, "mean_angstrom": 3.38, "film_atoms": 5, "film_atoms_near_the_least": 5, "near_means_within_angstrom": 0.35}}, "in_the_top_angstrom_of_a_cell_of_the_bare_face": "1 N and 1 B", "area_angstrom2": 65.0, "film_principal_strains": [0.0546, -0.0452], "angle_as_laid_between_film_shortest_in_plane_bond_and_face_shortest_repeat_degrees": 4.7, "k_mesh": [6, 2, 1], "electron_barrier_with_HSE06_edges_eV": 3.41, "ceramic_HSE06_gap_on_its_mesh_eV": 5.73, "barrier_range_over_the_middle_atoms_eV": 0.1, "barrier_definition": "The bulk's HSE06 conduction edge, lined up on the electrostatic potential at the slab's middle atoms, less the slab's r²SCAN+rVV10 Fermi level. The range is the span of those atoms' line-ups. That span is between single sites of a thin, relaxed slab, and isn't the mean's error. In 173 test designs the innermost atoms alone moved the mean by at most about 0.25 eV.", "bulk_HSE06_and_r2SCAN_edges_seconds_on_16_CPUs": 17, "crystals": ["CuAu is indexed in P4/mmm, with a = 2.845 Å, c = 3.533 Å, as DFT relaxed it. It started from the Crystallography Open Database's entry 9004223, which PET-MAD relaxed first."], "structure_relaxed_by_PET_MAD": {"cell_angstrom": [[-0.0, 4.331, 0.0], [-15.003, 0.0, 0.0], [0.0, 0.0, 31.345]], "elements": ["B", "B", "B", "B", "B", "B", "B", "B", "B", "B", "B", "B", "N", "N", "N", "N", "N", "N", "N", "N", "N", "N", "N", "N", "B", "B", "B", "B", "B", "B", "B", "B", "B", "B", "B", "B", "N", "N", "N", "N", "N", "N", "N", "N", "N", "N", "N", "N", "B", "B", "B", "B", "B", "B", "B", "B", "B", "B", "B", "B", "N", "N", "N", "N", "N", "N", "N", "N", "N", "N", "N", "N", "B", "B", "B", "B", "B", "B", "B", "B", "B", "B", "B", "B", "N", "N", "N", "N", "N", "N", "N", "N", "N", "N", "N", "N", "Cu", "Cu", "Cu", "Cu", "Cu", "Au", "Au", "Au", "Au", "Au", "Cu", "Cu", "Cu", "Cu", "Cu", "Au", "Au", "Au", "Au", "Au", "Cu", "Cu", "Cu", "Cu", "Cu", "Au", "Au", "Au", "Au", "Au", "Cu", "Cu", "Cu", "Cu", "Cu", "Au", "Au", "Au", "Au", "Au"], "positions_angstrom": [[-11.242, 0.726, 5.502], [-12.492, 2.892, 5.502], [-8.742, 0.726, 5.502], [-9.992, 2.892, 5.502], [-6.241, 0.726, 5.502], [-7.491, 2.892, 5.502], [-3.741, 0.726, 5.502], [-4.991, 2.892, 5.502], [-1.24, 0.726, 5.502], [-2.49, 2.892, 5.502], [-13.743, 0.726, 5.502], [-14.993, 2.892, 5.502], [-12.492, 1.448, 5.5], [-13.743, 3.614, 5.5], [-9.992, 1.448, 5.5], [-11.242, 3.614, 5.5], [-7.491, 1.448, 5.5], [-8.742, 3.614, 5.5], [-4.991, 1.448, 5.5], [-6.241, 3.614, 5.5], [-2.49, 1.448, 5.5], [-3.741, 3.614, 5.5], [-14.993, 1.448, 5.5], [-1.24, 3.614, 5.5], [-12.502, 1.444, 8.813], [-13.753, 3.609, 8.813], [-10.002, 1.444, 8.813], [-11.252, 3.609, 8.813], [-7.502, 1.444, 8.813], [-8.752, 3.609, 8.813], [-5.001, 1.444, 8.813], [-6.251, 3.609, 8.813], [-2.5, 1.444, 8.813], [-3.751, 3.609, 8.813], [-0.0, 1.444, 8.813], [-1.25, 3.609, 8.813], [-11.252, 0.722, 8.813], [-12.502, 2.887, 8.813], [-8.752, 0.722, 8.813], [-10.002, 2.887, 8.813], [-6.251, 0.722, 8.813], [-7.502, 2.887, 8.813], [-3.751, 0.722, 8.813], [-5.001, 2.887, 8.813], [-1.25, 0.722, 8.813], [-2.5, 2.887, 8.813], [-13.753, 0.722, 8.813], [0.0, 2.887, 8.813], [-11.262, 0.7, 12.33], [-12.512, 2.866, 12.325], [-8.762, 0.7, 12.343], [-10.012, 2.866, 12.336], [-6.261, 0.7, 12.348], [-7.511, 2.866, 12.348], [-3.761, 0.7, 12.339], [-5.011, 2.866, 12.345], [-1.26, 0.7, 12.327], [-2.51, 2.866, 12.332], [-13.763, 0.7, 12.324], [-0.01, 2.866, 12.323], [-12.513, 1.422, 12.324], [-13.763, 3.588, 12.32], [-10.012, 1.422, 12.335], [-11.263, 3.588, 12.328], [-7.512, 1.422, 12.346], [-8.762, 3.588, 12.342], [-5.011, 1.422, 12.343], [-6.261, 3.588, 12.347], [-2.511, 1.422, 12.33], [-3.761, 3.588, 12.337], [-0.01, 1.422, 12.322], [-1.26, 3.588, 12.324], [-12.505, 1.42, 15.89], [-13.756, 3.585, 15.894], [-10.004, 1.423, 15.876], [-11.254, 3.587, 15.881], [-7.504, 1.426, 15.869], [-8.754, 3.59, 15.868], [-5.005, 1.425, 15.869], [-6.254, 3.591, 15.864], [-2.505, 1.422, 15.879], [-3.754, 3.589, 15.87], [-0.003, 1.42, 15.893], [-1.254, 3.586, 15.885], [-11.254, 0.7, 15.88], [-12.505, 2.864, 15.878], [-8.754, 0.702, 15.867], [-10.005, 2.867, 15.861], [-6.254, 0.704, 15.862], [-7.504, 2.869, 15.851], [-3.755, 0.702, 15.87], [-5.004, 2.869, 15.852], [-1.254, 0.7, 15.885], [-2.504, 2.866, 15.865], [-13.756, 0.698, 15.89], [-0.003, 2.864, 15.883], [-13.692, 4.972, 19.28], [-16.694, 4.966, 19.278], [-19.695, 4.955, 19.283], [-22.693, 4.953, 19.285], [-25.693, 4.963, 19.278], [-15.192, 7.134, 19.19], [-18.191, 7.124, 19.178], [-21.193, 7.114, 19.169], [-24.197, 7.12, 19.174], [-27.197, 7.132, 19.186], [-13.692, 7.11, 21.397], [-16.694, 7.111, 21.393], [-19.695, 7.112, 21.381], [-22.695, 7.113, 21.378], [-25.695, 7.111, 21.389], [-15.192, 4.941, 21.464], [-18.193, 4.942, 21.465], [-21.194, 4.943, 21.469], [-24.195, 4.943, 21.467], [-27.194, 4.942, 21.463], [-13.692, 4.85, 23.629], [-16.693, 4.85, 23.629], [-19.693, 4.85, 23.629], [-22.694, 4.85, 23.629], [-25.694, 4.85, 23.629], [-15.192, 7.015, 23.629], [-18.193, 7.015, 23.629], [-21.194, 7.015, 23.629], [-24.194, 7.015, 23.629], [-27.195, 7.015, 23.629], [-13.692, 6.554, 25.845], [-16.693, 6.554, 25.845], [-19.693, 6.554, 25.845], [-22.694, 6.554, 25.845], [-25.694, 6.554, 25.845], [-15.192, 4.388, 25.845], [-18.193, 4.388, 25.845], [-21.194, 4.388, 25.845], [-24.194, 4.388, 25.845], [-27.195, 4.388, 25.845]]}, "structure_relaxed_by_DFT": {"cell_angstrom": [[-0.0, 4.331, 0.0], [-15.003, 0.0, 0.0], [0.0, 0.0, 31.345]], "elements": ["B", "B", "B", "B", "B", "B", "B", "B", "B", "B", "B", "B", "N", "N", "N", "N", "N", "N", "N", "N", "N", "N", "N", "N", "B", "B", "B", "B", "B", "B", "B", "B", "B", "B", "B", "B", "N", "N", "N", "N", "N", "N", "N", "N", "N", "N", "N", "N", "B", "B", "B", "B", "B", "B", "B", "B", "B", "B", "B", "B", "N", "N", "N", "N", "N", "N", "N", "N", "N", "N", "N", "N", "B", "B", "B", "B", "B", "B", "B", "B", "B", "B", "B", "B", "N", "N", "N", "N", "N", "N", "N", "N", "N", "N", "N", "N", "Cu", "Cu", "Cu", "Cu", "Cu", "Au", "Au", "Au", "Au", "Au", "Cu", "Cu", "Cu", "Cu", "Cu", "Au", "Au", "Au", "Au", "Au", "Cu", "Cu", "Cu", "Cu", "Cu", "Au", "Au", "Au", "Au", "Au", "Cu", "Cu", "Cu", "Cu", "Cu", "Au", "Au", "Au", "Au", "Au"], "positions_angstrom": [[-11.242, 0.726, 5.502], [-12.492, 2.892, 5.502], [-8.742, 0.726, 5.502], [-9.992, 2.892, 5.502], [-6.241, 0.726, 5.502], [-7.491, 2.892, 5.502], [-3.741, 0.726, 5.502], [-4.991, 2.892, 5.502], [-1.24, 0.726, 5.502], [-2.49, 2.892, 5.502], [-13.743, 0.726, 5.502], [-14.993, 2.892, 5.502], [-12.492, 1.448, 5.5], [-13.743, 3.614, 5.5], [-9.992, 1.448, 5.5], [-11.242, 3.614, 5.5], [-7.491, 1.448, 5.5], [-8.742, 3.614, 5.5], [-4.991, 1.448, 5.5], [-6.241, 3.614, 5.5], [-2.49, 1.448, 5.5], [-3.741, 3.614, 5.5], [-14.993, 1.448, 5.5], [-1.24, 3.614, 5.5], [-12.502, 1.444, 8.813], [-13.753, 3.609, 8.813], [-10.002, 1.444, 8.813], [-11.252, 3.609, 8.813], [-7.502, 1.444, 8.813], [-8.752, 3.609, 8.813], [-5.001, 1.444, 8.813], [-6.251, 3.609, 8.813], [-2.5, 1.444, 8.813], [-3.751, 3.609, 8.813], [0.0, 1.444, 8.813], [-1.25, 3.609, 8.813], [-11.252, 0.722, 8.813], [-12.502, 2.887, 8.813], [-8.752, 0.722, 8.813], [-10.002, 2.887, 8.813], [-6.251, 0.722, 8.813], [-7.502, 2.887, 8.813], [-3.751, 0.722, 8.813], [-5.001, 2.887, 8.813], [-1.25, 0.722, 8.813], [-2.5, 2.887, 8.813], [-13.753, 0.722, 8.813], [0.0, 2.887, 8.813], [-11.254, 0.708, 12.186], [-12.505, 2.874, 12.198], [-8.754, 0.708, 12.16], [-10.004, 2.874, 12.173], [-6.254, 0.708, 12.15], [-7.504, 2.874, 12.152], [-3.753, 0.708, 12.166], [-5.003, 2.874, 12.155], [-1.253, 0.708, 12.193], [-2.503, 2.874, 12.18], [-13.755, 0.708, 12.203], [-0.002, 2.874, 12.202], [-12.505, 1.43, 12.201], [-13.755, 3.596, 12.206], [-10.004, 1.43, 12.174], [-11.255, 3.596, 12.188], [-7.504, 1.43, 12.152], [-8.754, 3.596, 12.16], [-5.003, 1.43, 12.155], [-6.254, 3.595, 12.15], [-2.503, 1.43, 12.181], [-3.753, 3.596, 12.166], [-0.002, 1.43, 12.205], [-1.252, 3.596, 12.195], [-12.506, 1.409, 15.584], [-13.758, 3.573, 15.59], [-10.005, 1.41, 15.52], [-11.255, 3.574, 15.549], [-7.506, 1.41, 15.468], [-8.756, 3.575, 15.486], [-5.008, 1.41, 15.477], [-6.257, 3.575, 15.462], [-2.509, 1.41, 15.539], [-3.759, 3.574, 15.501], [-0.007, 1.409, 15.594], [-1.259, 3.574, 15.565], [-11.256, 0.687, 15.562], [-12.507, 2.853, 15.567], [-8.756, 0.688, 15.489], [-10.007, 2.853, 15.504], [-6.257, 0.688, 15.463], [-7.507, 2.853, 15.452], [-3.758, 0.688, 15.506], [-5.007, 2.853, 15.461], [-1.258, 0.687, 15.58], [-2.507, 2.853, 15.523], [-13.758, 0.687, 15.61], [-0.006, 2.853, 15.577], [-13.692, 5.002, 18.849], [-16.694, 5.002, 18.852], [-19.694, 5.002, 18.856], [-22.695, 5.002, 18.857], [-25.694, 5.002, 18.854], [-15.194, 7.164, 18.848], [-18.196, 7.164, 18.841], [-21.195, 7.165, 18.836], [-24.193, 7.164, 18.84], [-27.194, 7.164, 18.846], [-13.692, 7.145, 21.021], [-16.694, 7.145, 21.02], [-19.695, 7.145, 21.017], [-22.694, 7.145, 21.016], [-25.694, 7.145, 21.019], [-15.192, 4.974, 21.039], [-18.193, 4.974, 21.042], [-21.194, 4.974, 21.042], [-24.195, 4.974, 21.042], [-27.196, 4.974, 21.04], [-13.692, 4.834, 23.203], [-16.693, 4.834, 23.203], [-19.694, 4.834, 23.203], [-22.694, 4.834, 23.203], [-25.695, 4.834, 23.203], [-15.193, 7.0, 23.203], [-18.194, 7.0, 23.203], [-21.194, 7.0, 23.203], [-24.195, 7.0, 23.203], [-27.195, 7.0, 23.203], [-13.692, 6.538, 25.419], [-16.693, 6.538, 25.419], [-19.694, 6.538, 25.419], [-22.694, 6.538, 25.419], [-25.695, 6.538, 25.419], [-15.193, 4.372, 25.419], [-18.194, 4.372, 25.419], [-21.194, 4.372, 25.419], [-24.195, 4.372, 25.419], [-27.195, 4.372, 25.419]]}, "notes_on_the_results": {"warnings": ["The ceramic's top, from which the height is taken, is at its highest N, and 0.22 Å above the bare face's. Of the atoms in its outer 1 Å, 8 of 12 N have risen by 0.11 to 0.22 Å and 8 of 12 B have risen by 0.11 to 0.21 Å. The rest have kept their heights within 0.1 Å.", "The ceramic itself would cleave for less than the work of adhesion, at 0.40 J/m²."]}, "run_times": ["search of a film's placings with PET-MAD (136 atoms): 108 s on 16 vCPUs (AMD EPYC).", "r²SCAN+rVV10 relaxation of a slab, 5 runs (40 to 136 atoms): 61 to 1,016 s each on 16 vCPUs (Intel Xeon).", "r²SCAN+rVV10 levels of a slab (136 atoms): 144 s on 16 vCPUs (Intel Xeon)."]}